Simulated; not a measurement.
{"formula": "Tl2Te3", "space_group": "Immm", "property": "relaxed structure and ground state", "method": {"name": "PBE+D3", "program": "dft", "in_general": "The crystal is relaxed with density functional theory in a plane-wave PAW code, using PBE+D3, with spin. That is PBE, a GGA functional, with the D3(BJ) correction for dispersion forces. DFT starts from a learned potential's guess (PET-MAD or PET-OMat) where that lies near the starting structure, and from the starting structure too where the guess goes far. A few collinear magnetic orders are tried wherever a moment survives, and the relaxation keeps the starting symmetry unless such an order lowers it. All this is at 0 K, for perfectly ordered crystals, without zero-point energy, spin–orbit coupling or a Hubbard U."}, "caution": "Some of these results are doubtful; see the notes after them.", "values": {"volume_Å3_per_atom": 35.82, "density_g_per_cm3": 7.34, "formation_energy_eV_per_atom": -0.171, "band_gap_eV": 0.0, "magnetic_order": "none"}, "structure": {"cell": {"a": 4.289, "b": 8.201, "c": 10.184}, "sites": [["Tl", "4i", 0, 0, 0.2894], ["Te", "2b", 0, 0.5, 0.5], ["Te", "4g", 0, 0.2645, 0]], "relaxed_in": "PBE+D3", "starting_structure": "a calculated one from the Materials Project", "before_relaxation": {"space_group": "Cc", "cell": {"a": 12.097, "b": 6.817, "c": 10.457, "beta": 122.33}, "sites": [["Tl", "4a", 0, 0.005, 0], ["Tl", "4a", 0.0784, 0.4161, 0.7489], ["Te", "4a", 0.2714, 0.2302, 0.5261], ["Te", "4a", 0.2907, 0.3603, 0.1401], ["Te", "4a", 0.3293, 0.0441, 0.7971]]}}, "notes_on_the_results": {"notes": ["Relaxed Tl₂Te₃: space group Immm, 5 atoms in the primitive cell, 35.82 Å³ per atom, 7.34 g/cm³", "The crystal began in space group Cc with 10 atoms in the primitive cell, and ended within 0.03 Å of this higher symmetry.", "Neighbours: Tl has 8 Te (4 at 3.60, 2 at 3.64 and 2 at 3.66 Å). Te1 has 4 Te at 3.05 Å and 4 Tl at 3.64 Å. Te2 has 2 Te at 3.05 Å (89° apart) and 6 Tl (4 at 3.60 and 2 at 3.66 Å).", "DFT ends in this structure both from the starting structure and from a learned potential's guess.", "Formation energy: −0.171 eV per atom, from hcp Tl (space group P6_3/mmc) and trigonal Te (space group P3_121).", "D3's coefficients for Tl aren't steady in this crystal. As its lengths go from 85% to 102%, their change moves D3's energy by 50 meV per atom, by the program s-dftd3. In our tests of HSE06+D3, crystals in which it moved by over 8 meV per atom typically came out 2% larger in volume than in r²SCAN+rVV10, and others 3% smaller. So this cell and its energy may be false.", "Magnetism: no moments survive from a start with parallel spins.", "Band gap (PBE+D3): none, as the valence and conduction bands overlap, by at least 0.04 eV. The density of states at the Fermi level, averaged over about 0.1 eV, is 0.04 per eV per atom."], "on_the_method": {"caveats": ["D3's coefficients for Tl aren't steady in this crystal. As its lengths go from 85% to 102%, their change moves D3's energy by 50 meV per atom, by the program s-dftd3. In our tests of HSE06+D3, crystals in which it moved by over 8 meV per atom typically came out 2% larger in volume than in r²SCAN+rVV10, and others 3% smaller. So this cell and its energy may be false.", "D3's coefficients change steeply with this crystal's size, which may have given it a false cell, energy, modulus or magnetic order."]}}, "run_times": {"this_calculation": ["PBE+D3 single point, 7 runs: from 3 s (5 atoms, 72 k-points, spin-polarised, light settings) to 14 s (10 atoms, 30 k-points, spin-polarised) on 4 vCPUs (AMD EPYC), summing to 56 s.", "PBE+D3 relaxation, 5 runs: from 8 s (5 atoms, 135 k-points, 5 steps) to 84 s (10 atoms, 63 k-points, 21 steps) on 4 vCPUs (AMD EPYC), summing to 2.9 min.", "PBE+D3 relaxation, 3 runs: from 9 s (10 atoms, 245 k-points, 2 steps) to 38 s (10 atoms, 120 k-points, 7 steps) on 16 vCPUs, summing to 61 s.", "PBE+D3 single point with band energies, 2 runs (5 atoms, 288 k-points): 4 s (bands at 11 k-points) and 10 s (bands at 229 k-points) on 4 vCPUs (AMD EPYC).", "PBE+D3 single point with band energies (5 atoms, 288 k-points, bands at 701 k-points): 9 s on 16 vCPUs (AMD EPYC).", "s-dftd3, D3 dispersion energies at several volumes (5 atoms): 1 s on 4 vCPUs (Intel Xeon).", "Together these used 35 vCPU-minutes."]}}